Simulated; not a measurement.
{"formula": "ZrSb(PO4)3", "space_group": "R3c", "property": "relaxed structure and formation energy", "method": {"name": "r²SCAN", "program": "dft", "known_error": "On oxides and halides in our tests, it missed measured formation enthalpies by 0.07 eV per atom and volumes by 1% on average. Its competing phases and elements may have used any of our builds. Put on one zero, their energies agreed within 0.13 meV per atom in nine of ten, but about one magnetic run in fifty ended in another state."}, "notes": ["A learned potential took the relaxation's first steps, and DFT finished it. No distortion of lower symmetry was looked for, except any that an order of spins or orbitals brings, so the crystal may be unstable against one.", "The values with spin–orbit coupling rest on a further run, with no atom moved. All the others leave it out.", "The hull is built from a list of measured and predicted phases of these elements, in the same method. Most of those were relaxed by a learned potential and then loosely by DFT, which in a few left the potential's cell as it was.", "In our tests the cohesive energies of 22 transition metals missed by 0.4 eV per atom on average, and a compound carries its elements' errors in proportion.", "A label such as O1 counts that element's sites, in the structure's order.", "Our list of phases has no other structure of this formula, so none was compared.", "The gap in r²SCAN is typically 20 to 30% too narrow, by our tests."], "structure": {"cell": {"a": 8.722, "c": 22.303}, "sites": [["Zr", "6a", 0, 0, 0.0009], ["Sb", "6a", 0, 0, 0.2173], ["P", "18b", 0.0627, 0.3733, 0.2795], ["O", "18b", 0.0122, 0.1914, 0.5583], ["O", "18b", 0.0592, 0.1956, 0.2725], ["O", "18b", 0.1318, 0.4555, 0.6232], ["O", "18b", 0.1815, 0.4547, 0.336]], "relaxed_in": "r²SCAN", "before_relaxation": {"source": "a guess, made by putting other elements into another crystal's structure, and relaxing or resizing it with learned potentials", "space_group": "R3c", "cell": {"a": 8.762, "c": 22.047}, "sites": [["Zr", "6a", 0, 0, 0], ["Sb", "6a", 0, 0, 0.2185], ["P", "18b", 0.0605, 0.3727, 0.2795], ["O", "18b", 0.0071, 0.1895, 0.5576], ["O", "18b", 0.0554, 0.1942, 0.2747], ["O", "18b", 0.1341, 0.457, 0.6213], ["O", "18b", 0.1757, 0.4552, 0.3373]]}}, "values": {"formation_energy_eV_per_atom": -2.477, "energy_above_hull_meV_per_atom": 3, "cohesive_energy_eV_per_atom": 5.56, "band_gap_eV": 3.27, "gap_is_direct": true, "least_direct_gap_eV": 3.27, "density_g_per_cm3": 3.38, "volume_Å3_per_atom": 14.41, "magnetic_order": "none", "formation_energy_with_spin_orbit_eV_per_atom": -2.475, "band_gap_with_spin_orbit_eV": 3.28, "least_direct_gap_with_spin_orbit_eV": 3.28, "dimensions_of_bonding": 3, "is_polar": true, "nearest_neighbours_Å": {"P–O": 1.5, "Sb–O": 1.95, "Zr–O": 2.05}, "neighbours": {"Zr": "6 O (3 at 2.05 and 3 at 2.06 Å) [ZrO₆ octahedron, angles 86 to 99°]", "Sb": "6 O (3 at 1.95 and 3 at 1.97 Å) [SbO₆ octahedron, angles 85 to 93°]", "P": "4 O at 1.50 to 1.56 Å", "O1 and O3": "1 P at 1.50 to 1.52 Å and 1 Zr at 2.05 to 2.06 Å (P–O–Zr 159°)", "O2 and O4": "1 P at 1.54 to 1.56 Å and 1 Sb at 1.95 to 1.97 Å (P–O–Sb 144 to 148°)"}, "lowest_mixture_of_other_formulas": [{"formula": "ZrP2O7", "space_group": "P2_1/c", "share_of_atoms": 0.588, "formation_energy_eV_per_atom": -2.859, "structure_is_by_analogy": true}, {"formula": "SbO(PO4)", "space_group": "C2/c", "share_of_atoms": 0.412, "formation_energy_eV_per_atom": -1.939, "structure_is_from": "the Materials Project"}], "energy_above_that_mixture_meV_per_atom": 3}, "notes_on_the_results": {"notes": ["Through its 6 O, Zr shares corners with 6 P. Through its 6 O, Sb shares corners with 6 P. Through its 4 O, P shares corners with 2 Zr and 2 Sb.", "The formation energy is relative to ω-Zr (lower in r²SCAN than its usual form), rhombohedral Sb, black P (measured enthalpies usually start from red P or else from white P, which lies higher) and O₂ molecules.", "The relaxed crystal is itself among the listed phases, one built by analogy with a form of TiSbP₃O₁₂.", "No moments survive from a start with parallel spins.", "The band gap is direct, at Γ."]}, "run_times": {"relaxation_and_ground_state": ["The learned potential PET-MAD, first guess at the structure, which DFT may not use (34 atoms): 11 s on 4 vCPUs (Intel Xeon).", "r²SCAN single point, 2 runs (34 atoms): 15 s (16 k-points) and 40 s (25 k-points, spin-polarised) on 4 vCPUs (AMD EPYC).", "r²SCAN single point (34 atoms, 108 k-points): 16 s on 16 vCPUs (AMD EPYC).", "r²SCAN relaxation (34 atoms, 25 k-points, 8 steps): 20 s on 16 vCPUs (AMD EPYC).", "r²SCAN single point with band energies (34 atoms, 25 k-points, bands at 35 k-points): 20 s on 16 vCPUs (AMD EPYC).", "r²SCAN single point with band energies (34 atoms, 25 k-points, bands at 3 k-points): 24 s on 4 vCPUs (AMD EPYC).", "r²SCAN+SOC single point with band energies (34 atoms, 16 k-points, bands at 8 k-points): 25 s on 16 vCPUs (AMD EPYC).", "Together these used 28 vCPU-minutes."]}}